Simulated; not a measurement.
{"formula": "Bi3InS6", "space_group": "R3m", "property": "point defect", "of": {"defect": "Bi vacancy", "site": ["Bi", "3a", 0, 0, 0]}, "method": {"name": "r²SCAN+rVV10 supercell at one k-point, searched from several starting structures in PBEsol, corrected for its size, and set against HSE06's band edges", "program": "VASP 6.6.1, with our DFT code for the band edges and the permittivity, and pydefect 0.10.1 for the correction"}, "notes": ["Charges from +3 to −3 were calculated, in a supercell of 70 atoms whose images lie 10.5 Å apart. There, at one mean-value k-point, away from Γ, VASP relaxed 47 defect structures with PBEsol, and then, with r²SCAN+rVV10, the best at each charge that the defect held. A relaxation stops, often at its first step in the second functional, once it is predicted to gain under 4 meV more in the first or 8 meV in the second, and that gain is counted. One that runs out of steps may have up to 50 meV left. The size correction (after Kumagai and Oba) uses a static permittivity taken as 10 to 63 by axis. In our DFT code's perturbation theory with r²SCAN a polar vibration is too near zero in frequency to fix the permittivity, and that vibration is taken as real and very soft. Of three sites it is on the one that is lowest at a charge of −3, by 0.09 and 0.20 eV in PBEsol. Its other charges were started only there, and on another site its levels may differ.", "At a charge of −1 or above, the vacancy's holes can bond the anions around it in many ways. So further starting structures brought those anions together, or moved one towards the empty site. The most promising new structures, if any, were also relaxed in r²SCAN+rVV10, and count where it finds them clearly lower. A still lower one isn't ruled out.", "Only the nearest neighbours are listed, so longer bonds may be left out.", "The remaining notes are on the crystal's structure and ground state.", "The ground state's two gaps alone don't show whether spin–orbit coupling has inverted the bands.", "Without spin–orbit coupling, the gap in r²SCAN+rVV10 of a compound of Pb, Bi or Po can be far wider than the real one, as it is in PbTe and Bi₂Te₃.", "With spin–orbit coupling a gap in r²SCAN+rVV10 is usually too narrow, unless the bands are inverted, so it needn't be nearer the real one than the gap without."], "caution": "Some of these results are doubtful; see the notes after them.", "structure": {"cell": {"a": 3.96, "c": 55.661}, "sites": [["Bi", "3a", 0, 0, 0], ["Bi", "3a", 0, 0, 0.1031], ["Bi", "3a", 0, 0, 0.5041], ["In", "3a", 0, 0, 0.6022], ["S", "3a", 0, 0, 0.197], ["S", "3a", 0, 0, 0.2993], ["S", "3a", 0, 0, 0.41], ["S", "3a", 0, 0, 0.6927], ["S", "3a", 0, 0, 0.8034], ["S", "3a", 0, 0, 0.915]], "relaxed_in": "r²SCAN+rVV10", "starting_structure": "a calculated one, made by putting other elements into a structure from the Materials Project or the Crystallography Open Database and relaxing it with the learned potential PET-OMat"}, "values": {"host_band_gap_eV": 1.46, "stable_charges": [3, -3], "transition_levels": [{"charges": "+3/-3", "above_valence_band_eV": 0.72, "below_conduction_band_eV": 0.73}], "formation_energy_with_fermi_level_at_valence_band_top_eV": {"+3": -1.13, "+2": 0.23, "+1": 0.46, "0": 1.72, "-1": 2.27, "-2": 3.0, "-3": 3.22}, "formation_energy_with_fermi_level_in_mid_gap_eV": 1.03, "growth_for_these_energies": {"favours_the_defect": "most", "chemical_potentials_from_elements_at_0_K_eV": {"Bi": -1.13}, "in_equilibrium_with": ["the phases into which the crystal would decompose, in its place", "elemental S", "solid Bi₂S₃ from the Materials Project"]}, "opposite_growth": {"chemical_potentials_from_elements_at_0_K_eV": {"Bi": 0.0}, "in_equilibrium_with": ["the phases into which the crystal would decompose, in its place", "elemental Bi"], "adds_to_formation_energy_eV": 1.13}}, "ground_state": {"method": "r²SCAN+rVV10", "program": "our DFT code", "energy_above_hull_meV_per_atom": 42, "magnetic_order": "none"}, "notes_on_the_results": {"notes": ["Aligned by the mean electrostatic potential, HSE06's valence-band top lies 0.24 eV below r²SCAN+rVV10's, and its conduction-band bottom 0.05 eV above r²SCAN+rVV10's, whose gap is 1.17 eV with the supercell's settings. These values leave out spin–orbit coupling, which narrows the ground state's gap by 0.59 eV. Unless it is said below, a deep level stays put while those edges move, so its depth changes by that edge's shift.", "The level (+3/−3) takes more than one electron at once (negative U), and there the charge +2 lies 0.64 eV higher, +1 lies 0.14 eV higher, 0 lies 0.67 eV higher, −1 lies 0.50 eV higher and −2 lies 0.51 eV higher.", "At a charge of −3, its 6 nearest S (at first 2.71 to 2.97 Å away) move about 0.1 Å outwards. At a charge of +3, one S atom nearby moves 2.3 Å, into the empty site, and then has 2 S at 2.03 to 2.11 Å, and 4 atoms have between them formed 3 S–S bonds of 2.03 to 2.11 Å.", "At a charge of +1 it or the atoms near it can rearrange, but the best such structure that was found misses being stable by 0.14 eV where it comes nearest: one S atom nearby moves 2.6 Å, into the empty site, and then has 2 S at 2.08 Å.", "These energies put the crystal 42 meV per atom above its competing phases of other formulas, so it is taken as level with them, which narrows the chemical potentials' range or fixes them.", "With the Fermi level less than 0.38 eV above the valence-band top, or less than 0.39 eV below the conduction-band bottom, its energy is below zero, so it would form until it had pushed the Fermi level back.", "The remaining notes are on the crystal's structure and ground state.", "The crystal's relaxation moved far from the starting structure."], "on_the_method": {"known_error": "This sort of defect wasn't checked systematically, but donors' levels deeper than 0.1 eV were 0.4 eV from measured ones on average, and anion vacancies' 0.6 eV; formation energies were 0.5 eV off for Schottky and Frenkel pairs, nearly all in halides, and a like calculation of neutral oxygen vacancies was 0.8 eV off."}}, "run_times": {"this_property": ["Our DFT code, r²SCAN single point, 2 runs (10 atoms): 7 s (49 k-points) and 13 s (196 k-points) on 4 vCPUs (AMD EPYC).", "Our DFT code, r²SCAN single point with band energies, 3 runs (10 atoms, 49 k-points): from 7 s (bands at 6 k-points) to 22 s (bands at 42 k-points) on 4 vCPUs (AMD EPYC), summing to 39 s.", "Our DFT code, HSE06 single point with band energies (10 atoms, 64 k-points, bands at 4 k-points): 2.5 min on 16 vCPUs (Intel Xeon).", "Our DFT code, r²SCAN single point with band energies (10 atoms, 100 k-points, bands at 4 k-points): 30 s on 4 vCPUs (AMD EPYC 7R43).", "Our DFT code, r²SCAN DFPT Γ-point phonons, permittivity and Born charges with their ground state (10 atoms, 121 k-points, further k-points of its own for the field's response): 45 s on 16 vCPUs (AMD EPYC).", "pydefect, finite-size charge corrections, 58 runs: 2 to 10 s each on 4 vCPUs, summing to 2.9 min.", "Its runs, timed or not, include those on the perfect crystal, and any on an element, but not those behind its hull of competing phases."]}}